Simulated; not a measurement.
{"material": "amorphous SiO₂/largely crystalline HfO₂ with an oxide layer of 50% Ca and 50% Po", "family": "dipole layers between amorphous silica and largely crystalline hafnia", "design": {"dopant": "Ca", "codopant": "Po", "share": 50}, "added_cations_1e14_per_cm2": {"Ca": 3.63, "Po": 3.63}, "method": "Learned potentials made this structure. NEP89 quenched the two films, and PET-MAD relaxed them, and then, with every mass set to 25 u, melted the middle of the stack at 5000 K, held it at 3200 K for 4.5 ps, cooled it to 1400 K in 9 ps and then to 100 K, and relaxed it. r²SCAN at 500 eV (PAW, Γ point, dipole correction) then relaxed it for up to 12 steps, towards 0.12 eV/Å. Atoms tagged 0 stayed where the potentials put them, and those tagged 2 moved as one body. The undoped stacks' and crystalline oxides' values were calculated beforehand in the DFT code, with the same PAW files. A threshold shift is the vacuum step of a blank, which is the same stack with a layer of HfO₂, less this stack's.", "check_against_measurements": "This method missed its check: for six elements, differences between mean shifts were 0.32 V off, where 0.25 was allowed and predicting no change gives 0.44. That supports a large change's direction, and not its size. The other quantities are unchecked. No measured shift was compared for Ca. No measured shift was compared for Po.", "limits": "There is no silicon channel, gate metal or fixed charge, and the layer was put at the interface by hand. The potentials have no explicit long-range electrostatics. PET-MAD's energies favour large dipoles more than r²SCAN's do, so it probably exaggerates differences between layers. The slab's free faces can set its gap. The melt's height is fixed by an assumed volume for each oxide, which the added thickness mostly repeats.", "note": "This is one small glass. Its step scatters from glass to glass by 0.6 to 1.2 V, depending on the layer, so only the mean of many is a prediction. A state's shares are as the DFT code divides it among the atoms, and another division would give other shares.", "zero_of_the_shifts": "The blank only adds HfO₂ to HfO₂, which should shift nothing, yet its vacuum step lies 0.26 ± 0.05 V from that of the stack with no layer, for an unknown cause. So the zero of these shifts is unsure by about that much, and those from the blank were mostly more negative than the measured ones.", "threshold_shift_of_all_cells_V": {"mean": -0.968, "standard_error": 0.074, "cells": 127, "mean_from_the_stack_with_no_layer": -0.707}, "r2SCAN": {"vacuum_step_hafnia_less_silica_eV": -0.386, "slab_gap_eV": 3.363, "highest_filled_state_shares": {"Si": 0.01, "O": 0.81, "Hf": 0.03, "Po": 0.12, "Ca": 0.03}, "lowest_empty_state_shares": {"Si": 0.01, "O": 0.51, "Hf": 0.05, "Po": 0.41, "Ca": 0.02}, "threshold_shift_V": -1.006, "largest_force_left_eV_per_angstrom": 0.049, "dopants": {"Ca": {"effective_coordination_number": 4.88, "oxygen_bond_angstrom": 2.334, "share_of_its_oxygens_on_Si": 0.35, "share_of_its_oxygens_on_Hf": 0.6}, "Po": {"effective_coordination_number": 3.93, "oxygen_bond_angstrom": 2.091, "share_of_its_oxygens_on_Si": 0.13, "share_of_its_oxygens_on_Hf": 0.73}}, "Si_O_Si_bridges": 44, "oxygens_on_one_Si": 8, "O_O_bonds": 0}, "structure_from_the_learned_potentials": {"cell_angstrom": [10.5, 10.5, 29.0], "elements": "Si O O O O O O O O O Si Si O Si O O O O O Si O O Si Si Si O O Si O O O O O Si Si Si Si O O O Si O Si O O Si O Si O O O O O O O Si Si O O Si O Si Si O O Si O O O O O Si Hf Hf O Hf Hf O O O Hf O Hf O O O O O O O O O O O Hf Hf O O O O O O O O O O O Hf O O O Hf O Hf Hf O Hf O O Hf O Hf Hf O O Hf O O Hf O O Hf Hf O Hf O O O Hf O Hf O O Hf Po Po Po O O Ca O O O Ca Ca O O O O Ca O O O Po", "tags": "01001000000011111010000110011010001111010101011010101011001001100001111011121212221222222221112211222112122112121211121212221112211121211112122111111111111111111111", "positions_angstrom": [[1.001, 0.464, 6.264], [0.578, 9.307, 10.27], [0.733, 9.462, 5.638], [10.414, 1.648, 5.923], [2.5, 9.557, 12.133], [9.079, 9.995, 8.602], [3.467, 5.588, 7.477], [7.79, 6.24, 5.276], [2.524, 7.428, 5.651], [0.857, 7.606, 7.589], [3.625, 1.691, 6.728], [9.263, 5.832, 5.859], [9.94, 2.256, 12.413], [3.732, 8.862, 12.966], [5.71, 1.397, 12.476], [7.826, 3.681, 12.503], [6.84, 6.034, 12.062], [1.061, 4.887, 7.826], [3.37, 1.634, 20.038], [0.24, 6.236, 8.219], [2.949, 3.075, 7.215], [9.174, 3.035, 7.956], [0.988, 7.881, 5.987], [6.937, 4.55, 11.442], [1.291, 4.977, 10.571], [4.939, 6.402, 5.328], [7.831, 2.153, 5.898], [9.872, 2.438, 10.784], [0.496, 6.237, 9.834], [4.55, 7.909, 7.408], [4.845, 1.906, 10.075], [6.599, 3.22, 7.956], [0.977, 0.293, 7.87], [2.572, 4.368, 8.089], [8.706, 2.681, 13.429], [0.076, 10.421, 9.176], [1.629, 6.609, 13.182], [7.174, 9.089, 10.446], [10.41, 6.859, 5.267], [5.042, 8.316, 12.124], [3.802, 6.824, 6.443], [8.369, 2.361, 10.165], [9.294, 2.764, 6.332], [7.532, 4.645, 9.912], [5.089, 1.95, 6.06], [5.624, 8.586, 10.639], [2.581, 4.391, 9.723], [7.906, 3.385, 8.933], [0.145, 3.837, 10.598], [3.947, 0.714, 7.962], [4.27, 9.87, 14.085], [9.305, 6.053, 7.483], [0.195, 1.254, 10.1], [6.349, 5.993, 7.438], [0.669, 7.678, 12.393], [4.748, 2.402, 11.639], [7.565, 9.588, 8.932], [6.233, 4.165, 5.502], [9.098, 7.949, 15.132], [6.339, 5.727, 5.832], [6.504, 0.295, 8.706], [4.975, 0.568, 9.2], [0.892, 9.2, 11.873], [2.498, 0.951, 5.816], [7.126, 8.416, 7.913], [6.422, 2.822, 6.369], [9.533, 4.225, 5.607], [1.827, 5.431, 12.041], [5.539, 7.241, 9.722], [3.293, 2.5, 12.23], [4.617, 9.724, 10.046], [5.906, 7.376, 8.143], [1.721, 2.969, 19.539], [5.959, 0.607, 14.276], [9.161, 3.553, 14.695], [8.827, 7.07, 23.305], [5.621, 8.047, 19.634], [1.824, 8.324, 21.72], [2.165, 4.052, 17.74], [1.827, 0.35, 21.915], [3.576, 9.737, 22.204], [5.326, 8.325, 21.722], [8.768, 5.918, 18.629], [0.079, 5.92, 23.728], [3.576, 3.114, 23.675], [8.826, 5.598, 21.919], [0.076, 8.36, 23.677], [5.325, 3.074, 21.719], [7.072, 3.112, 23.674], [7.076, 8.363, 23.68], [3.578, 0.674, 23.729], [8.33, 8.686, 12.791], [8.63, 8.092, 17.693], [5.604, 8.362, 17.648], [3.577, 4.485, 22.204], [0.076, 9.735, 22.207], [3.551, 4.235, 19.951], [9.808, 5.604, 16.98], [0.077, 3.112, 23.673], [7.075, 0.673, 23.733], [1.827, 3.075, 21.719], [6.737, 6.883, 14.599], [0.341, 1.556, 19.691], [3.577, 5.923, 23.731], [3.122, 7.367, 13.425], [8.826, 8.325, 21.722], [5.328, 0.349, 21.915], [0.195, 0.562, 17.686], [9.991, 2.528, 17.356], [5.325, 5.599, 21.916], [7.06, 5.971, 17.158], [7.076, 9.735, 22.209], [5.43, 3.947, 11.606], [1.828, 7.07, 23.302], [8.976, 2.45, 19.603], [2.064, 1.525, 17.771], [7.107, 7.954, 16.397], [8.825, 0.348, 21.92], [5.302, 3.672, 17.99], [5.327, 1.82, 23.302], [8.072, 4.081, 18.867], [8.826, 1.821, 23.304], [5.326, 7.07, 23.305], [7.075, 5.924, 23.729], [6.954, 9.54, 20.131], [3.304, 0.203, 18.643], [7.28, 6.971, 19.702], [0.077, 0.673, 23.729], [1.828, 1.822, 23.302], [7.086, 1.913, 19.986], [0.058, 4.116, 20.046], [1.609, 8.06, 19.611], [7.075, 4.486, 22.204], [1.611, 9.445, 18.052], [0.077, 4.486, 22.203], [7.152, 9.73, 15.26], [8.951, 0.274, 18.62], [10.304, 10.277, 15.868], [8.811, 8.903, 19.558], [1.829, 5.6, 21.912], [9.074, 9.897, 14.357], [3.572, 8.364, 23.674], [8.826, 3.074, 21.72], [5.268, 2.389, 19.572], [8.437, 6.831, 13.442], [3.584, 5.577, 18.26], [0.351, 3.883, 16.041], [3.829, 6.942, 19.785], [8.067, 1.25, 13.898], [0.373, 7.538, 16.473], [0.167, 9.475, 20.181], [0.125, 10.178, 12.902], [4.952, 4.717, 15.501], [3.573, 2.665, 16.303], [5.009, 5.825, 13.52], [3.545, 9.359, 20.073], [10.23, 7.145, 19.471], [5.565, 2.029, 15.443], [1.68, 2.519, 15.09], [1.677, 1.479, 13.186], [1.966, 6.801, 18.001], [4.975, 0.996, 18.107], [1.06, 6.189, 14.587], [6.606, 4.057, 16.461]]}, "structure_after_r2SCAN": {"cell_angstrom": [10.5, 10.5, 29.0], "elements": "Si O O O O O O O O O Si Si O Si O O O O O Si O O Si Si Si O O Si O O O O O Si Si Si Si O O O Si O Si O O Si O Si O O O O O O O Si Si O O Si O Si Si O O Si O O O O O Si Hf Hf O Hf Hf O O O Hf O Hf O O O O O O O O O O O Hf Hf O O O O O O O O O O O Hf O O O Hf O Hf Hf O Hf O O Hf O Hf Hf O O Hf O O Hf O O Hf Hf O Hf O O O Hf O Hf O O Hf Po Po Po O O Ca O O O Ca Ca O O O O Ca O O O Po", "tags": "01001000000011111010000110011010001111010101011010101011001001100001111011121212221222222221112211222112122112121211121212221112211121211112122111111111111111111111", "positions_angstrom": [[1.001, 0.464, 6.264], [0.578, 9.268, 10.223], [0.733, 9.462, 5.638], [10.414, 1.648, 5.923], [2.475, 9.513, 12.092], [9.079, 9.995, 8.602], [3.467, 5.588, 7.477], [7.79, 6.24, 5.276], [2.524, 7.428, 5.651], [0.857, 7.606, 7.589], [3.625, 1.691, 6.728], [9.263, 5.832, 5.859], [9.9, 2.251, 12.393], [3.693, 8.826, 12.945], [5.609, 1.359, 12.427], [7.746, 3.632, 12.45], [6.79, 6.01, 12.006], [1.061, 4.887, 7.826], [3.284, 1.595, 19.876], [0.24, 6.236, 8.219], [2.949, 3.075, 7.215], [9.174, 3.035, 7.956], [0.988, 7.881, 5.987], [6.872, 4.524, 11.407], [1.276, 4.95, 10.555], [4.939, 6.402, 5.328], [7.831, 2.153, 5.898], [9.854, 2.421, 10.769], [0.482, 6.222, 9.831], [4.55, 7.909, 7.408], [4.846, 1.927, 10.022], [6.599, 3.22, 7.956], [0.977, 0.293, 7.87], [2.572, 4.368, 8.089], [8.632, 2.642, 13.382], [0.076, 10.409, 9.17], [1.594, 6.576, 13.152], [7.157, 9.089, 10.437], [10.41, 6.859, 5.267], [5.016, 8.308, 12.109], [3.802, 6.824, 6.443], [8.355, 2.335, 10.141], [9.294, 2.764, 6.332], [7.52, 4.637, 9.899], [5.089, 1.95, 6.06], [5.61, 8.587, 10.632], [2.579, 4.386, 9.718], [7.906, 3.385, 8.933], [0.119, 3.822, 10.562], [3.947, 0.714, 7.962], [4.199, 9.828, 14.08], [9.305, 6.053, 7.483], [0.188, 1.232, 10.1], [6.349, 5.993, 7.438], [0.646, 7.643, 12.357], [4.679, 2.385, 11.587], [7.565, 9.588, 8.932], [6.233, 4.165, 5.502], [9.062, 7.878, 15.025], [6.339, 5.727, 5.832], [6.504, 0.295, 8.706], [4.975, 0.566, 9.193], [0.871, 9.16, 11.829], [2.498, 0.951, 5.816], [7.126, 8.416, 7.913], [6.422, 2.822, 6.369], [9.533, 4.225, 5.607], [1.804, 5.392, 12.026], [5.526, 7.242, 9.714], [3.199, 2.478, 12.107], [4.609, 9.731, 10.042], [5.906, 7.376, 8.143], [1.625, 2.956, 19.383], [5.911, 0.552, 14.215], [9.044, 3.516, 14.65], [8.747, 7.057, 23.128], [5.564, 7.97, 19.493], [1.743, 8.311, 21.544], [2.078, 4.033, 17.566], [1.747, 0.337, 21.739], [3.496, 9.723, 22.028], [5.246, 8.311, 21.546], [8.764, 5.814, 18.567], [-0.001, 5.907, 23.552], [3.496, 3.1, 23.499], [8.746, 5.585, 21.742], [-0.004, 8.347, 23.501], [5.244, 3.061, 21.543], [6.992, 3.099, 23.498], [6.996, 8.35, 23.504], [3.497, 0.66, 23.552], [8.303, 8.603, 12.686], [8.589, 8.05, 17.571], [5.508, 8.24, 17.493], [3.496, 4.472, 22.028], [-0.004, 9.722, 22.03], [3.445, 4.207, 19.788], [9.79, 5.549, 16.912], [-0.003, 3.099, 23.497], [6.995, 0.66, 23.557], [1.747, 3.062, 21.543], [6.681, 6.834, 14.496], [0.263, 1.536, 19.572], [3.497, 5.91, 23.555], [3.087, 7.329, 13.388], [8.745, 8.312, 21.546], [5.248, 0.336, 21.738], [0.131, 0.497, 17.594], [9.921, 2.459, 17.236], [5.245, 5.586, 21.739], [7.074, 5.892, 17.016], [6.996, 9.722, 22.032], [5.362, 3.93, 11.573], [1.748, 7.057, 23.126], [8.856, 2.346, 19.447], [1.972, 1.498, 17.616], [7.052, 7.876, 16.304], [8.745, 0.335, 21.743], [5.254, 3.655, 17.898], [5.247, 1.807, 23.126], [7.981, 3.981, 18.689], [8.746, 1.808, 23.128], [5.246, 7.057, 23.128], [6.994, 5.91, 23.552], [6.874, 9.476, 19.948], [3.222, 0.177, 18.478], [7.207, 6.87, 19.55], [-0.003, 0.66, 23.553], [1.747, 1.809, 23.126], [6.985, 1.827, 19.87], [-0.03, 4.147, 19.839], [1.56, 8.036, 19.466], [6.995, 4.473, 22.028], [1.549, 9.387, 17.871], [-0.003, 4.473, 22.027], [7.107, 9.655, 15.158], [8.852, 0.264, 18.491], [10.239, 10.236, 15.752], [8.742, 8.863, 19.413], [1.749, 5.587, 21.736], [9.012, 9.831, 14.26], [3.492, 8.35, 23.498], [8.745, 3.061, 21.544], [5.184, 2.336, 19.444], [8.376, 6.774, 13.38], [3.52, 5.546, 18.128], [0.309, 3.839, 15.979], [3.789, 6.869, 19.665], [8.005, 1.188, 13.791], [0.313, 7.507, 16.41], [0.106, 9.471, 19.976], [0.078, 10.148, 12.814], [4.955, 4.649, 15.392], [3.528, 2.65, 16.188], [4.953, 5.752, 13.449], [3.458, 9.316, 19.888], [10.183, 7.113, 19.352], [5.519, 1.966, 15.36], [1.658, 2.548, 14.968], [1.637, 1.441, 13.135], [1.914, 6.747, 17.887], [4.896, 0.961, 17.953], [1.011, 6.139, 14.542], [6.579, 3.996, 16.396]]}, "run_times": ["melt and quench of 2 cells with the learned potential PET-MAD, 64 runs (164 atoms): 1,978 to 8,835 s each on 4 vCPUs (AMD EPYC, Intel Xeon).", "r²SCAN relaxation, 127 runs (164 atoms): 495 to 2,556 s each on 16 vCPUs (AMD EPYC, Intel Xeon).", "HSE06 single point, 4 runs (164 atoms): 1,406 to 2,789 s each on 16 vCPUs (Intel Xeon)."]}